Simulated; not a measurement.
{"formula": "BaMg3(CO3)4", "space_group": "R32", "property": "refractive index and optical absorption", "method": {"name": "r²SCAN by independent particles, moved to HSE06's gap, without excitons, local fields, phonons or spin–orbit coupling", "program": "dft", "known_error": "In our tests on 54 crystals with direct gaps over 1.2 eV, it missed the refractive index measured below the gap by 3% on average, while Abbe numbers were about a quarter too high, and absorption near the edge was often only half the measured."}, "notes": ["Local fields, which are strong in a molecule or a molecular ion, would lower the index most along its bonds, and can halve the birefringence, though they hardly changed a carbonate's.", "The onsets share the error of HSE06's gap. In our tests on 19 crystals other than halides to which it gave over 6 eV, HSE06 missed the measured gap, mostly an edge of absorption, by 0.65 eV on average, and was usually too narrow.", "Coordinates of k are in the reciprocal axes of the conventional cell.", "The remaining notes are on the crystal's structure and ground state.", "The gap in r²SCAN is typically 20 to 30% too narrow, by our tests."], "caution": "Some of these results are doubtful; see the notes after them.", "values": {"refractive_index_at_long_wavelengths": 1.64, "electronic_permittivity": 2.69, "refractive_index_at_589_nm": 1.65, "refractive_index_at_589_nm_by_polarisation": {"across c": 1.71, "along c": 1.55}, "birefringence_at_long_wavelengths": 0.154, "birefringence_at_589_nm": 0.161, "abbe_number": 69, "onset_of_direct_absorption_at_1_per_μm_eV": 7.07, "onset_above_band_gap_eV": 0.26, "onset_of_direct_absorption_at_10_per_μm_eV": 8.18, "direct_absorption_at_589_nm_per_μm": 0, "efficiency_of_an_ideal_solar_cell_0.5_μm_thick_by_direct_absorption_percent": 0.0}, "structure": {"cell": {"a": 9.638, "c": 8.129}, "sites": [["Ba", "3a", 0, 0, 0], ["Mg", "9d", 0.5488, 0, 0], ["C", "3b", 0, 0, 0.5], ["C", "9e", 0.4496, 0, 0.5], ["O", "9e", 0.5855, 0, 0.5], ["O", "9e", 0.8659, 0, 0.5], ["O", "18f", 0.0121, 0.2164, 0.2007]], "relaxed_in": "r²SCAN", "starting_structure": "a calculated one from the Alexandria database"}, "ground_state": {"method": "r²SCAN", "program": "dft", "energy_above_hull_meV_per_atom": 36, "magnetic_order": "none"}, "notes_on_the_results": {"notes": ["Every transition is moved up by 1.33 eV, which makes the least direct gap 6.86 eV, as in HSE06. The band gap in HSE06 is 6.81 eV, and without phonons nothing is absorbed between the two.", "The transition across r²SCAN's least direct gap, at a point near k = (0, 0, 0.64), is forbidden or nearly so: its Kane energy 2|p|²/m is under 0.01 eV. The first transition at that point whose mean Kane energy is 1 eV or more lies 1.49 eV higher.", "Some polarisation reaches 1 per μm at 7.03 eV, but from 7.20 to 7.45 eV none does, and only at 7.67 eV do they all. By axis, it is first reached at 7.03 eV across c and 7.67 eV along c.", "Up to 14 eV, the mean ε₂, smoothed, has peaks of 4.2 at 8.8 eV and 1.8 at 11.1 eV.", "A weaker band lies below the main absorption, and the onset at 1 per μm may be either's."]}, "run_times": {"this_property": ["HSE06 single point with band energies (20 atoms, 3×3×3 k-mesh, bands at 4 k-points): 62 s on 16 vCPUs (AMD EPYC).", "r²SCAN single point with independent-particle optics, 2 runs (20 atoms, 100 k-points): 16 s (1 k-point for the optics, 42 empty bands) and 2.6 min (60 empty bands) on 4 vCPUs (AMD EPYC).", "Together these used 28 vCPU-minutes."]}}